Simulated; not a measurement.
{"formula": "Sr2Rh3AgSb4", "space_group": "P-4m2", "property": "plasma frequency and Fermi velocity", "method": {"name": "r²SCAN", "program": "The DFT code and BoltzTraP2 26.3.1", "known_error": "In our tests on 28 metals, its plasma frequencies missed the measured ones by 13% in the median and were mostly too high, most of all in the magnets Fe and FeSn, at 1.7 and 2.6 times the measured."}, "notes": ["BoltzTraP2 interpolated the bands from 228 irreducible k-points. The sums over the Fermi surface are at 300 K, without spin–orbit coupling. The plasma frequency is Drude's, unscreened. All electrons are taken to have one mean free path λ, which isn't calculated. Correlations that make electrons heavier are left out."], "values": {"plasma_frequency_eV": 4.2, "rms_fermi_velocity_1e5_m_per_s": 5.59, "resistivity_times_mean_free_path_1e-16_ohm_m2": 16.2, "lowest_plasma_frequency_eV": 3.06, "highest_plasma_frequency_eV": 4.66, "resistivity_times_mean_free_path_along_best_axis_1e-16_ohm_m2": 13.1, "resistivity_times_mean_free_path_along_worst_axis_1e-16_ohm_m2": 30.5}, "structure": {"cell": {"a": 4.661, "c": 10.552}, "sites": [["Sr", "2g", 0, 0.5, 0.2499], ["Rh", "1a", 0, 0, 0], ["Rh", "2g", 0, 0.5, 0.6153], ["Ag", "1b", 0.5, 0.5, 0], ["Sb", "1c", 0.5, 0.5, 0.5], ["Sb", "1d", 0, 0, 0.5], ["Sb", "2g", 0, 0.5, 0.8637]], "relaxed_in": "r²SCAN", "starting_structure": "a calculated one from the Alexandria database"}, "ground_state": {"method": "r²SCAN", "program": "dft", "energy_above_hull_meV_per_atom": 68, "magnetic_order": "none"}, "notes_on_the_results": {"notes": ["The plasma frequency is 4.66 eV in the ab plane and 3.06 along c, with a root mean square of 4.20. On their own k-mesh, these sums have 0.49 states per eV and atom at the Fermi level.", "The resistivity times λ is 13.1 × 10⁻¹⁶ Ω m² in the ab plane and 30.5 along c, with a harmonic mean of 16.2."]}, "run_times": {"this_property": ["r²SCAN single point with band energies (10 atoms, 196 k-points, bands at 40 k-points): 31 s on 4 vCPUs (AMD EPYC).", "r²SCAN single point with band energies, 4 runs (10 atoms, 196 k-points): from 18 s (bands at 105 k-points) to 48 s (bands at 320 k-points) on 16 vCPUs (AMD EPYC), summing to 2.3 min.", "BoltzTraP2, band interpolation and Boltzmann transport, 3 runs (10 atoms, 7 bands): from 3 s (40 irreducible k-points) to 4 s (105 irreducible k-points) on 4 vCPUs (AMD EPYC), summing to 10 s.", "Together these used 39 vCPU-minutes."]}}